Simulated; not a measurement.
{"formula": "Ba6PdAs2", "space_group": "C2/m", "property": "magnetic ground state among collinear orders", "method": {"name": "r²SCAN+rVV10", "program": "dft", "known_error": "On metals with no moment on V to Ni or in an f shell in our tests, it told rightly whether a magnet has a net moment or is an antiferromagnet in 4 of 7, gave moments to 7 of 18 that have no magnetic order, and made weak magnets' moments several times too large. Its competing phases and elements may have used any of our builds. Put on one zero, their energies agreed within 0.13 meV per atom in nine of ten, but about one magnetic run in fifty ended in another state."}, "notes": ["The moments are spins alone, and a site's is that within a sphere whose radius is about 0.4 of its atom's shortest bond.", "A label such as Ba1 counts that element's sites, in the structure's order."], "caution": "Some of these results are doubtful; see the notes after them.", "structure": {"cell": {"a": 20.724, "b": 4.702, "c": 9.359, "beta": 103.98}, "sites": [["Ba", "4i", 0.1578, 0, 0.0928], ["Ba", "4i", 0.1732, 0, 0.5744], ["Ba", "4i", 0.4934, 0, 0.7619], ["Pd", "2a", 0, 0, 0], ["As", "4i", 0.3345, 0, 0.6678]], "relaxed_in": "r²SCAN+rVV10", "starting_structure": "a calculated one from the Alexandria database"}, "values": {"magnetic_order": "antiferromagnetic", "kind_of_order_is_decided_in_this_method": true, "net_moment_μB_per_formula_unit": 0.0, "site_moments_μB": {"Ba1": [0.01, -0.01], "Ba2": [0.01, -0.01], "As": [0.01, -0.01]}, "list_of_orders": [{"order": "spins opposed in all of the Ba1–Ba3 pairs at 4.35 Å, none of the Ba1–Ba1 pairs at 4.69 Å and none of the Ba3–Ba3 pairs at 4.99 Å", "energy_meV_per_magnetic_atom": -7.5}, {"order": "spins opposed in all of the Ba3–Ba3 pairs at 4.99 Å", "energy_meV_per_magnetic_atom": -7.0}, {"order": "the ground state's order (spins opposed in 1/3 of the As–Ba2 pairs at 3.24 Å and none of the Ba1–Ba1 pairs at 4.69 Å)", "energy_meV_per_magnetic_atom": -6.2}, {"order": "parallel spins", "energy_meV_per_magnetic_atom": 0}]}, "ground_state": {"method": "r²SCAN+rVV10", "program": "dft", "energy_above_hull_meV_per_atom": 62}, "notes_on_the_results": {"notes": ["By their coarse meshes of k-points, the list's energies can be several meV off.", "Spins are parallel out to 3.22 Å, and opposed in 1/3 of the As–Ba2 pairs at 3.24 Å and in none of the Ba1–Ba2 pairs at 4.44 Å. Each spin is spread over several atoms or lies between them. The spin density's absolute value adds up to 1.85 μB per formula unit, and the moments within atomic spheres, without their signs, to 0.07. The state that counts as parallel spins has a net moment of 0.94 μB per formula unit, though part of that state's own spin density is opposed, so that its absolute value adds up to 1.99. DFT often gives a metal weak moments that the real one lacks, so this one's may not be real.", "This is the lowest state found from 17 collinear starts. The list's distances and energies, per magnetic atom, are from rougher runs with fewer k-points, on the structure relaxed from parallel spins. With the two compared states relaxed and with the full k-points, this state lies 9.5 meV per magnetic atom below parallel spins. Most of the moment lies outside the spheres of the atoms that count as magnetic, so these energies aren't couplings between those atoms' spins. The list leaves out the starts that lost their opposed spins, or that were compared only on other k-points, and some higher states. With the full k-points, the start that is lowest in the list ends 0.6 meV per magnetic atom above this order, before either is relaxed. The atoms that count as magnetic here are 2/3 of the Ba and all of the As."]}}